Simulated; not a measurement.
{"formula": "In6S7", "space_group": "P2_1/m", "property": "phonon spectrum", "method": {"name": "harmonic phonons by finite displacements in r²SCAN", "program": "The DFT code for the forces and phonopy 4.13 for the interpolation, with our own scripts for the force constants and sums", "known_error": "In our tests of r²SCAN on insulators without moments, the highest optical frequency at Γ, without any longitudinal shift, was typically 1.3% from the measured one (91 crystals) and the entropy at 298 K 1.2% (62), with nine in ten within about 6 and 4%, but one soft polar mode was 30% too low."}, "notes": ["The force constants are from frozen waves at 8 distinct wavevectors, on a superlattice that is at least 7 Å across.", "The LO–TO splitting is from Born charges and ε∞ found by perturbation theory with r²SCAN.", "The sums over the modes are given whether or not the crystal survives to each temperature, and leave out anharmonicity and thermal expansion.", "An instability between the calculated wavevectors could be missed, as could a weak one to a uniform strain.", "The Debye temperature is that of a Debye spectrum with the same mean frequency, and can lie far from the usual one, which rests on the sound waves.", "The dispersion's lines are in the reciprocal axes of the conventional cell, and run from Γ up to the wave that doubles the primitive cell. A point with * is interpolated, which is least sure for the lowest branches, and can make a real mode imaginary. At ζ = 0 the longitudinal modes have their shift for that direction. On a superlattice under 10 Å across, a low mode with * can be off by half or more, as one was in our test of HfVGe. Here the interpolation may well make the lowest modes too soft.", "Wavevectors q are in the reciprocal axes of the conventional cell."], "caution": "Some of these results are doubtful; see the notes after them.", "values": {"has_imaginary_modes": false, "highest_frequency_cm-1": 317, "optical_frequencies_at_gamma_cm-1": [22, 24, 25, 25, 37, 37, 40, 45, 49, 51, 53, 54, 58, 61, 64, 69, 69, 70, 72, 73, 73, 79, 82, 88, 90, 91, 100, 105, 118, 122, 143, 150, 154, 156, 164, 167, 174, 180, 182, 186, 187, 190, 193, 200, 202, 203, 218, 220, 221, 224, 225, 230, 234, 238, 242, 243, 244, 245, 245, 251, 251, 252, 258, 266, 274, 281, 283, 284, 288, 289, 292, 298, 309, 311, 316], "frequencies_at_zone_boundary_cm-1": {"q = (0, 0, 1/2)": [14, 17, 19, 20, 26, 27, 29, 30, 32, 41, 42, 48, 50, 52, 54, 56, 61, 64, 65, 70, 72, 72, 72, 73, 79, 88, 90, 92, 96, 102, 102, 120, 123, 143, 150, 154, 159, 166, 166, 174, 180, 182, 186, 187, 188, 192, 200, 204, 212, 214, 219, 220, 222, 231, 234, 236, 238, 243, 243, 243, 245, 248, 251, 252, 260, 266, 273, 274, 282, 285, 286, 288, 291, 292, 308, 311, 311, 316], "q = (1/2, 0, 1/2)": [19, 22, 24, 27, 31, 33, 39, 40, 44, 46, 47, 49, 51, 53, 56, 57, 62, 63, 66, 68, 71, 72, 72, 78, 79, 81, 90, 91, 95, 97, 99, 115, 116, 121, 148, 152, 166, 167, 174, 174, 178, 186, 193, 201, 203, 206, 206, 207, 209, 214, 214, 223, 224, 224, 236, 238, 239, 241, 241, 243, 244, 252, 253, 255, 261, 263, 266, 274, 280, 281, 289, 289, 293, 297, 298, 304, 311, 314], "q = (1/2, 0, 0)": [20, 21, 23, 25, 33, 36, 40, 41, 42, 44, 48, 51, 51, 52, 54, 55, 62, 63, 64, 68, 71, 72, 73, 79, 79, 82, 90, 94, 94, 96, 98, 112, 119, 121, 148, 153, 167, 167, 171, 176, 178, 188, 193, 196, 202, 205, 206, 207, 209, 214, 220, 223, 223, 232, 232, 235, 239, 240, 240, 242, 245, 252, 252, 254, 258, 261, 271, 274, 279, 282, 288, 289, 293, 297, 298, 304, 311, 314], "q = (1/2, 1/2, 0)": [44, 44, 52, 52, 53, 53, 62, 62, 62, 62, 66, 66, 70, 70, 71, 71, 74, 74, 79, 79, 84, 84, 86, 86, 98, 98, 107, 107, 116, 116, 130, 130, 143, 143, 160, 160, 168, 168, 181, 181, 192, 192, 207, 207, 216, 216, 220, 220, 220, 220, 227, 227, 231, 231, 236, 236, 239, 239, 252, 252, 258, 258, 264, 264, 273, 273, 279, 279, 283, 283, 286, 286, 293, 293, 298, 298, 308, 308], "q = (1/2, 1/2, 1/2)": [44, 44, 52, 52, 53, 53, 61, 61, 62, 62, 67, 67, 70, 70, 71, 71, 74, 74, 78, 78, 83, 83, 87, 87, 98, 98, 107, 107, 116, 116, 130, 130, 143, 143, 161, 161, 168, 168, 181, 181, 193, 193, 205, 205, 213, 213, 219, 219, 223, 223, 228, 228, 233, 233, 236, 236, 237, 237, 252, 252, 257, 257, 264, 264, 273, 273, 279, 279, 283, 283, 286, 286, 293, 293, 298, 298, 308, 308], "q = (0, 1/2, 0)": [46, 46, 52, 52, 53, 53, 58, 58, 63, 63, 66, 66, 69, 69, 72, 72, 73, 73, 77, 77, 84, 84, 85, 85, 107, 107, 112, 112, 117, 117, 129, 129, 137, 137, 169, 169, 173, 173, 183, 183, 195, 195, 197, 197, 204, 204, 210, 210, 219, 219, 226, 226, 230, 230, 240, 240, 244, 244, 251, 251, 256, 256, 270, 270, 273, 273, 277, 277, 284, 284, 287, 287, 291, 291, 297, 297, 308, 308], "q = (0, 1/2, 1/2)": [46, 46, 52, 52, 53, 53, 58, 58, 65, 65, 67, 67, 68, 68, 70, 70, 73, 73, 79, 79, 80, 80, 87, 87, 107, 107, 112, 112, 117, 117, 129, 129, 137, 137, 169, 169, 173, 173, 182, 182, 197, 197, 197, 197, 204, 204, 209, 209, 220, 220, 228, 228, 230, 230, 239, 239, 243, 243, 250, 250, 256, 256, 270, 270, 273, 273, 277, 277, 284, 284, 287, 287, 291, 291, 297, 297, 308, 308]}, "dispersion_cm-1": {"(ζ, 0, 0)": {"ζ = 0": [0, 0, 0, 22, 24, 25, 26, 37, 38, 40, 45, 50, 51, 53, 54, 58, 62, 64, 69, 69, 70, 72, 73, 73, 79, 82, 88, 90, 91, 100, 105, 119, 127, 143, 150, 154, 158, 164, 167, 174, 182, 185, 186, 187, 190, 193, 202, 203, 218, 220, 221, 224, 224, 230, 231, 238, 242, 243, 243, 245, 245, 246, 251, 252, 258, 265, 270, 273, 282, 284, 285, 289, 291, 292, 304, 309, 311, 316], "ζ = 1/4*": [15, 17, 21, 25, 28, 34, 35, 39, 40, 42, 44, 47, 50, 52, 54, 58, 61, 63, 65, 68, 70, 71, 71, 75, 79, 85, 89, 91, 93, 97, 102, 119, 124, 131, 149, 151, 165, 168, 171, 173, 179, 182, 192, 193, 196, 199, 202, 205, 212, 217, 222, 223, 224, 231, 232, 237, 238, 242, 242, 243, 244, 251, 252, 253, 253, 267, 272, 272, 280, 282, 289, 289, 292, 294, 301, 306, 312, 315], "ζ = 1/2": [20, 21, 23, 25, 33, 36, 40, 41, 42, 44, 48, 51, 51, 52, 54, 55, 62, 63, 64, 68, 71, 72, 73, 79, 79, 82, 90, 94, 94, 96, 98, 112, 119, 121, 148, 153, 167, 167, 171, 176, 178, 188, 193, 196, 202, 205, 206, 207, 209, 214, 220, 223, 223, 232, 232, 235, 239, 240, 240, 242, 245, 252, 252, 254, 258, 261, 271, 274, 279, 282, 288, 289, 293, 297, 298, 304, 311, 314]}, "(0, ζ, 0)": {"ζ = 0": [0, 0, 0, 22, 24, 25, 32, 37, 38, 40, 45, 49, 51, 54, 57, 58, 61, 69, 69, 69, 70, 72, 73, 73, 79, 82, 90, 91, 100, 105, 110, 118, 122, 143, 150, 154, 156, 164, 167, 174, 180, 182, 187, 190, 192, 200, 202, 203, 218, 220, 221, 223, 224, 225, 230, 234, 242, 242, 243, 245, 245, 248, 251, 252, 258, 266, 273, 281, 283, 284, 288, 289, 292, 294, 298, 309, 311, 316], "ζ = 1/4*": [31, 32, 37, 44, 46, 46, 51, 52, 54, 58, 59, 59, 62, 63, 63, 70, 76, 78, 82, 84, 85, 87, 90, 91, 93, 96, 97, 104, 108, 109, 112, 121, 136, 139, 154, 162, 162, 165, 178, 179, 184, 195, 195, 202, 205, 207, 208, 213, 213, 218, 221, 225, 226, 230, 234, 235, 239, 243, 249, 252, 256, 257, 259, 262, 265, 270, 271, 276, 279, 283, 284, 285, 289, 292, 296, 301, 305, 308], "ζ = 1/2": [46, 46, 52, 52, 53, 53, 58, 58, 63, 63, 66, 66, 69, 69, 72, 72, 73, 73, 77, 77, 84, 84, 85, 85, 107, 107, 112, 112, 117, 117, 129, 129, 137, 137, 169, 169, 173, 173, 183, 183, 195, 195, 197, 197, 204, 204, 210, 210, 219, 219, 226, 226, 230, 230, 240, 240, 244, 244, 251, 251, 256, 256, 270, 270, 273, 273, 277, 277, 284, 284, 287, 287, 291, 291, 297, 297, 308, 308]}, "(0, 0, ζ)": {"ζ = 0": [0, 0, 0, 22, 24, 25, 25, 37, 37, 40, 45, 50, 51, 53, 54, 58, 61, 64, 69, 70, 70, 72, 73, 73, 79, 82, 88, 91, 98, 100, 105, 120, 124, 143, 150, 154, 159, 164, 168, 174, 180, 182, 186, 187, 190, 193, 201, 203, 207, 218, 220, 221, 224, 228, 230, 238, 242, 243, 243, 245, 245, 245, 251, 252, 258, 266, 273, 275, 282, 284, 286, 289, 289, 292, 309, 310, 311, 316], "ζ = 1/4*": [8, 11, 17, 21, 21, 25, 27, 34, 37, 41, 44, 49, 51, 52, 55, 56, 60, 64, 67, 69, 71, 72, 73, 73, 79, 86, 88, 91, 97, 100, 104, 120, 123, 143, 150, 154, 159, 165, 167, 174, 180, 182, 186, 187, 189, 192, 201, 203, 210, 217, 219, 221, 223, 230, 231, 238, 240, 242, 243, 243, 245, 248, 251, 252, 259, 266, 273, 275, 282, 285, 286, 288, 290, 292, 308, 310, 311, 316], "ζ = 1/2": [14, 17, 19, 20, 26, 27, 29, 30, 32, 41, 42, 48, 50, 52, 54, 56, 61, 64, 65, 70, 72, 72, 72, 73, 79, 88, 90, 92, 96, 102, 102, 120, 123, 143, 150, 154, 159, 166, 166, 174, 180, 182, 186, 187, 188, 192, 200, 204, 212, 214, 219, 220, 222, 231, 234, 236, 238, 243, 243, 243, 245, 248, 251, 252, 260, 266, 273, 274, 282, 285, 286, 288, 291, 292, 308, 311, 311, 316]}}, "density_of_states": {"bin_width_cm-1": 20, "percent_of_modes": [0, 4, 10, 13, 8, 5, 3, 2, 5, 6, 8, 9, 8, 7, 9, 3]}, "mean_frequency_cm-1": 167, "mean_frequency_by_element_cm-1": {"In": 102, "S": 222}, "debye_temperature_of_the_mean_frequency_K": 319, "widest_gap_cm-1": 0, "zero_point_energy_meV_per_atom": 31.0, "vibrational_free_energy_meV_per_atom": {"50 K": 30, "100 K": 25, "200 K": 3, "298 K": -29, "600 K": -171, "1000 K": -419}, "vibrational_entropy_J_per_K_mol_atoms": {"50 K": 5.6, "100 K": 13.9, "200 K": 27.1, "298 K": 36.1, "600 K": 52.9, "1000 K": 65.5}, "isochoric_heat_capacity_J_per_K_mol_atoms": {"50 K": 8.4, "100 K": 15.7, "200 K": 21.6, "298 K": 23.3, "600 K": 24.5, "1000 K": 24.8}, "isochoric_specific_heat_at_298_K_J_per_g_K": 0.332, "mean_on_site_force_constant_N_per_m": {"In": 100, "S": 101}, "rms_displacement_along_one_axis_at_298_K_Å": null, "rms_displacement_along_one_axis_at_0_K_Å": null, "rms_displacement_by_axis_at_298_K_Å": null}, "structure": {"cell": {"a": 9.168, "b": 3.906, "c": 17.39, "beta": 101.98}, "sites": [["In", "2e", 0.0239, 0.25, 0.1035], ["In", "2e", 0.0711, 0.25, 0.6238], ["In", "2e", 0.327, 0.25, 0.9689], ["In", "2e", 0.4719, 0.25, 0.7768], ["In", "2e", 0.6442, 0.25, 0.4531], ["In", "2e", 0.8172, 0.25, 0.6875], ["S", "2e", 0.1163, 0.25, 0.8485], ["S", "2e", 0.1671, 0.25, 0.4971], ["S", "2e", 0.2381, 0.25, 0.2286], ["S", "2e", 0.537, 0.25, 0.0894], ["S", "2e", 0.5583, 0.25, 0.5898], ["S", "2e", 0.7511, 0.25, 0.324], ["S", "2e", 0.8313, 0.25, 0.9675]], "relaxed_in": "r²SCAN", "starting_structure": "a measured one from the Crystallography Open Database"}, "ground_state": {"method": "r²SCAN", "program": "dft", "energy_above_hull_meV_per_atom": 23, "magnetic_order": "none"}, "notes_on_the_results": {"notes": ["No mode is imaginary at the wavevectors that were calculated. Between them the interpolation dips to 6i cm⁻¹ in a few modes, which is probably its own error.", "The optical frequencies at Γ are without the shift of the longitudinal modes, which takes none above the highest.", "The zone's boundary is listed only where a wave doubles the cell. The softest mode there has 82% of its kinetic energy on In and 18% on S, and moves the atoms mostly along a.", "The spectrum has no gap wider than 6 cm⁻¹.", "The displacements are unsettled and may be far off, and the sums at 50 to 200 K are less sure than the rest, since they rest on the longest waves, which the interpolation makes too soft.", "The remaining notes are on the crystal's structure and ground state.", "In r²SCAN, a gap as narrow as this crystal's is often half the real one, or less."]}, "run_times": {"this_property": ["r²SCAN single point, 216 runs: from 27 s (26 atoms, 96 k-points) to 3.2 min (52 atoms, 48 k-points) on 16 vCPUs (AMD EPYC), summing to 5.0 h.", "r²SCAN DFPT permittivity and Born charges with their ground state (26 atoms, 72 k-points, further k-points of its own for the field's response): 3.6 min on 16 vCPUs (AMD EPYC).", "phonopy, phonon spectrum and thermal properties from given force constants (26 atoms): 8 s on 4 vCPUs (AMD EPYC).", "phonopy, phonon density of states from given force constants (26 atoms): 3 s on 4 vCPUs (AMD EPYC).", "phonopy, phonon dispersion from given force constants (26 atoms): 2 s on 4 vCPUs (AMD EPYC).", "Together these used 81 vCPU-hours."]}}